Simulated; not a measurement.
{"formula": "Rb4U3Si4O17", "space_group": "C2/m", "property": "band gap", "method": {"name": "HSE06, without phonons or spin–orbit coupling", "program": "dft", "known_error": "We have no test on such magnets, and in our tests on four magnetic dioxides of actinides HSE06 missed the measured gap by 0.3 eV on average."}, "notes": ["Whether the gap is direct is judged in the zone of the magnetic cell, which is twice as large as the crystal's primitive cell and folds its bands.", "Spin–orbit coupling, which is left out, splits a partly filled f shell, and may change this gap markedly.", "The remaining notes are on the crystal's structure and ground state.", "The ground state's moments on uranium are the spins alone, without the orbital moments that spin–orbit coupling brings. The real moments on uranium, and their order, may be quite different, or they may vanish.", "r²SCAN+U can choose the wrong magnetic order, or give one to a crystal that really has none."], "caution": "Some of these results are doubtful; see the notes after them.", "structure": {"cell": {"a": 11.516, "b": 7.557, "c": 11.747, "beta": 108.05}, "sites": [["Rb", "4i", 0.3042, 0, 0.4817], ["Rb", "4i", 0.345, 0, 0.0674], ["U", "2a", 0, 0, 0], ["U", "4i", 0.0554, 0, 0.6869], ["Si", "8j", 0.1578, 0.2951, 0.2365], ["O", "2c", 0, 0, 0.5], ["O", "4i", 0.1074, 0, 0.8667], ["O", "4i", 0.3932, 0, 0.7844], ["O", "8j", 0.0871, 0.2001, 0.3203], ["O", "8j", 0.1281, 0.2061, 0.1054], ["O", "8j", 0.197, 0.2024, 0.69]], "relaxed_in": "r²SCAN+U (U = 1 eV on uranium)", "starting_structure": "a guess, made by putting other elements into another crystal's structure, and relaxing or resizing it with learned potentials"}, "values": {"band_gap_eV": 2.5, "gap_type": "direct", "least_direct_gap_eV": 2.5, "band_gap_with_spin_orbit_eV": null, "sizes_of_the_largest_moments_within_atomic_spheres_μB": {"U": 1.67}}, "ground_state": {"method": "r²SCAN+U", "program": "dft", "energy_above_hull_meV_per_atom": 11, "band_gap_eV": 1.42, "band_gap_with_spin_orbit_eV": 1.05, "magnetic_order": "antiferromagnetic"}, "notes_on_the_results": {"notes": ["The moments change markedly in HSE06: one on U is 1.67 μB and has turned over, against 1.64 μB in r²SCAN+U.", "HSE06's run for the gap ends with other moments than the ground state's: the net moment per formula unit goes from 0.00 to 2.00 μB.", "HSE06 with spin–orbit coupling isn't set up here for magnets. The change that the coupling makes in r²SCAN+U would leave a gap of 2.13 eV, but what it does to this partly filled shell there needn't hold in HSE06.", "The remaining notes are on the crystal's structure and ground state.", "The ground state's band edges weren't searched for again with spin–orbit coupling, so its gap with that may be too wide."]}, "run_times": {"this_property": ["HSE06 single point with band energies, 2 runs (56 atoms, 9 k-points, bands at 5 k-points, spin-polarised): 35 to 51 min each on 32 vCPUs (Intel Xeon).", "PBEsol+U single point, with its SCF unconverged (56 atoms, 6 k-points, spin-polarised): 14 min on 4 vCPUs (Intel Xeon).", "PBEsol+U single point (56 atoms, 6 k-points, spin-polarised): 6.0 min on 16 vCPUs (Intel Xeon).", "PBEsol+U single point (56 atoms, 6 k-points, spin-polarised): 85 s on 4 vCPUs (Intel Xeon).", "PBEsol+U search for the lowest filling of the orbitals (56 atoms, 6 k-points, spin-polarised, light settings): 3.8 min on 16 vCPUs (AMD EPYC).", "Together these used 49 vCPU-hours."]}}